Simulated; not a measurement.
{"formula": "V8N", "space_group": "P4_2/mnm", "property": "relaxed structure and formation energy", "method": {"name": "r²SCAN", "program": "dft", "known_error": "On alloys and other crystals with few anions or none in our tests, it missed measured formation enthalpies by 0.05 eV per atom and volumes by 1.5% on average."}, "notes": ["A learned potential took the relaxation's first steps, and DFT finished it. No distortion of lower symmetry was looked for, except any that an order of spins or orbitals brings, so the crystal may be unstable against one.", "The hull is built from a list of measured and predicted phases of these elements, in the same method. Most of those were relaxed by a learned potential and then loosely by DFT, which in a few left the potential's cell as it was.", "In our tests the cohesive energies of 22 transition metals missed by 0.4 eV per atom on average, and a compound carries its elements' errors in proportion.", "The states at the Fermi level are averaged over about 0.1 eV.", "A label such as V1 counts that element's sites, in the structure's order.", "The formation energy is relative to bcc V and N₂ molecules.", "Our list of phases has no other structure of this formula, so none was compared."], "values": {"formation_energy_eV_per_atom": -0.387, "energy_above_hull_meV_per_atom": 0, "cohesive_energy_eV_per_atom": 5.07, "band_gap_eV": 0.0, "states_at_fermi_level_per_eV_per_atom": 0.95, "unenhanced_sommerfeld_coefficient_mJ_per_K2_per_mol_of_atoms": 2.25, "density_g_per_cm3": 6.28, "volume_Å3_per_atom": 12.38, "magnetic_order": "none", "dimensions_of_bonding": 3, "is_polar": false, "nearest_neighbours_Å": {"V–N": 1.93, "V–V": 2.49}, "neighbours": {"V1": "1 N at 1.93 Å and 13 V (4 at 2.49 and 9 at 2.79 to 3.01 Å)", "V2": "2 N at 2.02 Å (94° apart) and 14 V at 2.70 to 3.15 Å", "V3": "14 V at 2.49 to 3.17 Å", "N": "6 V (2 at 1.93 and 4 at 2.02 Å) [NV₆ octahedron, angles 86 to 94°]"}, "lowest_mixture_of_other_formulas": [{"formula": "V32N3", "space_group": "P2/m", "share_of_atoms": 0.897, "formation_energy_eV_per_atom": -0.292, "structure_is_from": "the Materials Project"}, {"formula": "V2N", "space_group": "P-31m", "share_of_atoms": 0.103, "formation_energy_eV_per_atom": -1.094, "structure_is_from": "the Materials Project"}], "energy_above_that_mixture_meV_per_atom": -13}, "structure": {"cell": {"a": 8.679, "c": 2.959}, "sites": [["V", "4f", 0.1569, 0.1569, 0], ["V", "4f", 0.3876, 0.3876, 0], ["V", "8i", 0.1148, 0.6269, 0], ["N", "2a", 0, 0, 0]], "relaxed_in": "r²SCAN", "before_relaxation": {"source": "a calculated one from the Materials Project", "space_group": "P4_2/mnm", "cell": {"a": 8.685, "c": 2.965}, "sites": [["V", "4f", 0.1573, 0.1573, 0], ["V", "4f", 0.3873, 0.3873, 0], ["V", "8i", 0.1149, 0.6268, 0], ["N", "2a", 0, 0, 0]]}}, "notes_on_the_results": {"notes": ["The relaxed crystal is itself among the listed phases, one from the Materials Project, and the Materials Project or the COD lists a sample in its space group.", "No lower state came from starting with parallel or opposed spins."]}, "run_times": {"relaxation_and_ground_state": ["r²SCAN single point, 10 runs (18 atoms): from 13 s (144 k-points, light settings) to 87 s (144 k-points, spin-polarised, light settings) on 4 vCPUs, summing to 9.9 min.", "r²SCAN single point, 9 runs (spin-polarised, light settings): from 29 s (18 atoms, 144 k-points) to 2.8 min (36 atoms, 72 k-points) on 16 vCPUs (AMD EPYC), summing to 12 min.", "r²SCAN relaxation (18 atoms, 162 k-points, 6 steps): 57 s on 16 vCPUs (AMD EPYC).", "r²SCAN single point with band energies (18 atoms, 224 k-points, bands at 125 k-points): 17 s on 16 vCPUs (AMD EPYC).", "Together these used 4.2 vCPU-hours."]}}